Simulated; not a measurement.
{"formula": "Sc4Rh2CuAg", "space_group": "R-3m", "property": "orbital make-up of the electronic states", "method": {"name": "r²SCAN, with Löwdin's projections of the states", "program": "our DFT code", "known_error": "In our tests on 61 crystals, our DFT code and VASP agreed within 0.05 eV on a centre and 1 point on a share nine times in ten, but another choice of orbitals often changes a share by 10 to 60% of itself, and typically moves a centre by 0.1 eV, or by 0.3 for an early metal's d and 0.7 for a metal's p."}, "notes": ["Our DFT code projects the states on free atoms' orbitals, made orthogonal by Löwdin's method, and our own script averages over energy, so counts and shares are approximate.", "A shell's centre is the mean energy of the middle 80% of its filled states, over all its element's atoms, and its marks are the means around their 10% and 90% points. Its count includes its share of the bonds, so a formally empty shell has one too.", "Energies are from the Fermi level, and states are counted down to −12 eV, or −17 for Sc 3d. A shell may have gaps between its marks, so its centre is a mean and needn't be a level. Weight in a distant band can pull a mark far out, and the centre too.", "Densities of states are of both spins, and are converged to about 5%, except beside narrow peaks and in dips. Those at the Fermi level are averaged over about 0.1 eV, so beside a steep edge they take in its tail.", "The rest of the states lies in shells that aren't named, such as most elements' outer s, or in no orbital, as between the atoms. Most metals' empty p shells aren't projected on, so their neighbours' counts and shares take in part of that weight.", "The d shell of Sc is wide enough to take in part of the neighbours' states, so its weight in the filled states and at the Fermi level can be too high."], "structure": {"cell": {"a": 4.617, "c": 22.693}, "sites": [["Sc", "6c", 0, 0, 0.1218], ["Sc", "6c", 0, 0, 0.3723], ["Rh", "6c", 0, 0, 0.2502], ["Cu", "3a", 0, 0, 0], ["Ag", "3b", 0, 0, 0.5]], "relaxed_in": "r²SCAN", "starting_structure": "a calculated one from the Alexandria database"}, "values": {"filled_shells": {"Sc 3d": {"electrons_per_atom": 1.8, "centre_eV": -2.2, "lower_mark_eV": -4.5, "upper_mark_eV": -0.3}, "Rh 4d": {"electrons_per_atom": 8.5, "centre_eV": -2.7, "lower_mark_eV": -3.8, "upper_mark_eV": -1.8}, "Cu 3d": {"electrons_per_atom": 9.7, "centre_eV": -3.42, "lower_mark_eV": -3.8, "upper_mark_eV": -2.4}, "Ag 4d": {"electrons_per_atom": 9.7, "centre_eV": -5.75, "lower_mark_eV": -5.9, "upper_mark_eV": -5.0}}, "states_at_the_fermi_level_per_eV_per_atom": 0.61, "mean_states_per_eV_per_atom_in_ranges_from_the_fermi_level": {"−1.5 to 0 eV": 0.49, "−0.3 to 0 eV": 0.62, "0 to 0.3 eV": 0.63, "0 to 1.5 eV": 0.93}, "shares_at_the_fermi_level_percent": {"Sc 3d": 52, "Rh 4d": 15, "Cu 3d": 2, "Ag 4d": 2, "the rest": 29}, "states_at_the_fermi_level_per_eV_per_atom_of_its_element": {"Sc 3d": 0.64, "Rh 4d": 0.36, "Cu 3d": 0.12, "Ag 4d": 0.082}}, "ground_state": {"method": "r²SCAN", "program": "our DFT code", "energy_above_hull_meV_per_atom": 32, "magnetic_order": "none"}, "notes_on_the_results": {"notes": ["Within 1.5 eV of the Fermi level the density of states, per eV and atom and averaged over about 0.1 eV, is highest (1.72) at the upper end of that range. Within 1.5 eV of the Fermi level it is lowest (0.27) at −1.00 eV."]}, "run_times": {"this_property": ["Our DFT code, r²SCAN single point with density of states (8 atoms, 9×9×9 k-mesh, 17×17×17 k-mesh for the density of states): 27 s on 16 vCPUs (AMD EPYC)."]}}